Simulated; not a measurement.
{"series": "A molecule breaks one of a surface atom's bonds (the etchant: HF; the surface: α-cristobalite SiO₂(101) with 4.9 NH₂ per nm²; the site: 1; the bond: to *O (a back bond); the atom's end groups: F₃; the atom's bonds to the solid: 1; the earlier steps: 2 × HF)", "what_changes": "the proton's relay", "about": "These values are gathered from the members' own records, and the series may have further members that aren't given here. A pair of members is compared in the methods that have both. The methods disagree on it if two put it in opposite orders, each by more than any stated margin, and it's otherwise too close to tell if one is within that margin. Signs are counted likewise. A percentage is null where the mean size is within the margin. Agreement between methods doesn't show that they're right.", "quantities": [{"quantity": "the barrier from the lowest earlier minimum on the surface to the saddle, in eV", "methods_and_checks": ["Plane-wave PAW DFT on slabs in VASP 6.6.1, with no zero-point terms. A learned potential proposed the structures, r²SCAN+rVV10 converged them, and any other method is a single point on those. Where 17 saddles from the same search were set against experiments, mostly for small molecules on silicon and metals, r²SCAN+rVV10's energy from the gas was off by 0.38 eV on average (70% of their mean size), and too low in 16. Against seven measured activation energies of eliminations from silanes, halodisilanes and germanes in the gas, r²SCAN+rVV10 with zero-point terms was off by 0.18 eV on average (8%), and missed our mark on the changes between like reactions (0.28 eV off, or about 100% of their mean size). On those molecules ωB97M-V (7%) and CCSD(T) (5%) met our marks. The highest step of one atom's removal didn't predict the measured activation energies of eight whole etches of Si and SiO₂, and missed our mark. Three of those, all by halogens or their atoms, had a stage for which no path to a stable product was found, and the other five were off by 0.8 eV on average (about 80%). These checks, and any counts of repeated searches, are from calculations in our DFT code, another code. The quickest 26 of 28 steps that were searched afresh in both codes had the same sort of outcome, though in one a search found only a part of the path. Their r²SCAN+rVV10 barriers and other energies differed by a mean 0.018 eV (under 2%), and by at most 0.05 eV but for two reaction energies (0.13 and 0.28 eV), whose searches probably found different products. The other 2 weren't compared. RPBE has no dispersion term, so can put a state that dispersion binds, as it does a large adsorbed molecule, far too high. The methods' agreement is therefore also counted without it. A value “on a cluster” is a hybrid's on the slab, corrected to the named method on a cluster that is cut from it, and so isn't independent of that hybrid's."], "members": [{"member": "HF", "note": "Its own record lists a doubt. In its adsorbed complex a proton is shared or has passed to a base.", "r²SCAN+rVV10": 1.82, "HSE06-D3(BJ)": 2.0, "rev-vdW-DF2": 1.87, "RPBE": 1.97, "ωB97M-V on a cluster": 1.91}, {"member": "H₂O", "note": "Only a later part of the step has a saddle. In its adsorbed complex a proton is shared or has passed to a base."}, {"member": "NH₃", "note": "Its own record lists a doubt.", "r²SCAN+rVV10": 0.74, "CCSD(T) on a cluster": 0.74, "HSE06-D3(BJ)": 0.71, "rev-vdW-DF2": 0.66, "RPBE": 0.72, "ωB97M-V on a cluster": 0.81}, {"member": "none", "note": "Its own record lists a doubt.", "r²SCAN+rVV10": 1.16, "CCSD(T) on a cluster": 1.42, "HSE06-D3(BJ)": 1.29, "rev-vdW-DF2": 1.1, "RPBE": 1.41, "ωB97M-V on a cluster": 1.3}], "agreement": {"margin": 0.03, "all methods but RPBE and ωB97M-V on a cluster and CCSD(T) on a cluster": {"on_each_member's_sign": {"agree": 3, "disagree": 0}, "on_each_pair's_order": {"agree": 3, "disagree": 0}}, "all methods": {"on_each_member's_sign": {"agree": 3, "disagree": 0}, "on_each_pair's_order": {"agree": 3, "disagree": 0}}, "HSE06-D3(BJ) against r²SCAN+rVV10": {"on_each_member's_sign": {"agree": 3, "disagree": 0}, "on_each_pair's_order": {"agree": 3, "disagree": 0}, "mean_difference": 0.0933, "mean_absolute_difference_as_percent_of_the_mean_size": 9.1, "mean_absolute_difference_in_changes_between_members_as_percent_of_their_mean_size": 19.4}, "rev-vdW-DF2 against r²SCAN+rVV10": {"on_each_member's_sign": {"agree": 3, "disagree": 0}, "on_each_pair's_order": {"agree": 3, "disagree": 0}, "mean_difference": -0.03, "mean_absolute_difference_as_percent_of_the_mean_size": 5.1, "mean_absolute_difference_in_changes_between_members_as_percent_of_their_mean_size": 12.0}, "RPBE against r²SCAN+rVV10": {"on_each_member's_sign": {"agree": 3, "disagree": 0}, "on_each_pair's_order": {"agree": 3, "disagree": 0}, "mean_difference": 0.127, "mean_absolute_difference_as_percent_of_the_mean_size": 11.3, "mean_absolute_difference_in_changes_between_members_as_percent_of_their_mean_size": 25.0}, "ωB97M-V on a cluster against r²SCAN+rVV10": {"on_each_member's_sign": {"agree": 3, "disagree": 0}, "on_each_pair's_order": {"agree": 3, "disagree": 0}, "mean_difference": 0.1, "mean_absolute_difference_as_percent_of_the_mean_size": 8.1, "mean_absolute_difference_in_changes_between_members_as_percent_of_their_mean_size": 6.5}, "CCSD(T) on a cluster against r²SCAN+rVV10": {"on_each_member's_sign": {"agree": 2, "disagree": 0}, "on_each_pair's_order": {"agree": 1, "disagree": 0}, "mean_difference": 0.13, "mean_absolute_difference_as_percent_of_the_mean_size": 13.7, "mean_absolute_difference_in_changes_between_members_as_percent_of_their_mean_size": 61.9}}}, {"quantity": "the largest rise on the whole way from the reactants to the products, any desorption included, in eV", "methods_and_checks": ["Plane-wave PAW DFT on slabs in VASP 6.6.1, with no zero-point terms. A learned potential proposed the structures, r²SCAN+rVV10 converged them, and any other method is a single point on those. Where 17 saddles from the same search were set against experiments, mostly for small molecules on silicon and metals, r²SCAN+rVV10's energy from the gas was off by 0.38 eV on average (70% of their mean size), and too low in 16. Against seven measured activation energies of eliminations from silanes, halodisilanes and germanes in the gas, r²SCAN+rVV10 with zero-point terms was off by 0.18 eV on average (8%), and missed our mark on the changes between like reactions (0.28 eV off, or about 100% of their mean size). On those molecules ωB97M-V (7%) and CCSD(T) (5%) met our marks. The highest step of one atom's removal didn't predict the measured activation energies of eight whole etches of Si and SiO₂, and missed our mark. Three of those, all by halogens or their atoms, had a stage for which no path to a stable product was found, and the other five were off by 0.8 eV on average (about 80%). These checks, and any counts of repeated searches, are from calculations in our DFT code, another code. The quickest 26 of 28 steps that were searched afresh in both codes had the same sort of outcome, though in one a search found only a part of the path. Their r²SCAN+rVV10 barriers and other energies differed by a mean 0.018 eV (under 2%), and by at most 0.05 eV but for two reaction energies (0.13 and 0.28 eV), whose searches probably found different products. The other 2 weren't compared. RPBE has no dispersion term, so can put a state that dispersion binds, as it does a large adsorbed molecule, far too high. The methods' agreement is therefore also counted without it. A value “on a cluster” is a hybrid's on the slab, corrected to the named method on a cluster that is cut from it, and so isn't independent of that hybrid's."], "members": [{"member": "HF", "note": "Its own record lists a doubt. In its adsorbed complex a proton is shared or has passed to a base.", "r²SCAN+rVV10": 1.82, "HSE06-D3(BJ)": 2.0, "rev-vdW-DF2": 1.87, "RPBE": 1.97, "ωB97M-V on a cluster": 1.91}, {"member": "H₂O", "note": "Only a later part of the step has a saddle. In its adsorbed complex a proton is shared or has passed to a base."}, {"member": "NH₃", "note": "Its own record lists a doubt. It includes the relay's own desorption. In r²SCAN+rVV10 its surface after the step lies 0.31 eV above the lowest product found, so a better way to the gas may need up to that much less.", "r²SCAN+rVV10": 1.94, "CCSD(T) on a cluster": 1.62, "HSE06-D3(BJ)": 1.76, "rev-vdW-DF2": 1.7, "RPBE": 0.72, "ωB97M-V on a cluster": 1.78}, {"member": "none", "note": "Its own record lists a doubt.", "r²SCAN+rVV10": 1.16, "CCSD(T) on a cluster": 1.42, "HSE06-D3(BJ)": 1.29, "rev-vdW-DF2": 1.1, "RPBE": 1.41, "ωB97M-V on a cluster": 1.3}], "agreement": {"margin": 0.03, "all methods but RPBE and ωB97M-V on a cluster and CCSD(T) on a cluster": {"on_each_member's_sign": {"agree": 3, "disagree": 0}, "on_each_pair's_order": {"agree": 2, "disagree": 1}}, "all methods": {"on_each_member's_sign": {"agree": 3, "disagree": 0}, "on_each_pair's_order": {"agree": 1, "disagree": 2}}, "HSE06-D3(BJ) against r²SCAN+rVV10": {"on_each_member's_sign": {"agree": 3, "disagree": 0}, "on_each_pair's_order": {"agree": 2, "disagree": 1}, "mean_difference": 0.0433, "mean_absolute_difference_as_percent_of_the_mean_size": 10.0, "mean_absolute_difference_in_changes_between_members_as_percent_of_their_mean_size": 46.2}, "rev-vdW-DF2 against r²SCAN+rVV10": {"on_each_member's_sign": {"agree": 3, "disagree": 0}, "on_each_pair's_order": {"agree": 2, "disagree": 1}, "mean_difference": -0.0833, "mean_absolute_difference_as_percent_of_the_mean_size": 7.1, "mean_absolute_difference_in_changes_between_members_as_percent_of_their_mean_size": 37.2}, "RPBE against r²SCAN+rVV10": {"on_each_member's_sign": {"agree": 3, "disagree": 0}, "on_each_pair's_order": {"agree": 1, "disagree": 2}, "mean_difference": -0.273, "mean_absolute_difference_as_percent_of_the_mean_size": 32.9, "mean_absolute_difference_in_changes_between_members_as_percent_of_their_mean_size": 188.5}, "ωB97M-V on a cluster against r²SCAN+rVV10": {"on_each_member's_sign": {"agree": 3, "disagree": 0}, "on_each_pair's_order": {"agree": 2, "disagree": 1}, "mean_difference": 0.0233, "mean_absolute_difference_as_percent_of_the_mean_size": 7.9, "mean_absolute_difference_in_changes_between_members_as_percent_of_their_mean_size": 38.5}, "CCSD(T) on a cluster against r²SCAN+rVV10": {"on_each_member's_sign": {"agree": 2, "disagree": 0}, "on_each_pair's_order": {"agree": 1, "disagree": 0}, "mean_difference": -0.03, "mean_absolute_difference_as_percent_of_the_mean_size": 18.7, "mean_absolute_difference_in_changes_between_members_as_percent_of_their_mean_size": 74.4}}}, {"quantity": "the saddle's energy from the gas, in eV", "methods_and_checks": ["Plane-wave PAW DFT on slabs in VASP 6.6.1, with no zero-point terms. A learned potential proposed the structures, r²SCAN+rVV10 converged them, and any other method is a single point on those. Where 17 saddles from the same search were set against experiments, mostly for small molecules on silicon and metals, r²SCAN+rVV10's energy from the gas was off by 0.38 eV on average (70% of their mean size), and too low in 16. Against seven measured activation energies of eliminations from silanes, halodisilanes and germanes in the gas, r²SCAN+rVV10 with zero-point terms was off by 0.18 eV on average (8%), and missed our mark on the changes between like reactions (0.28 eV off, or about 100% of their mean size). On those molecules ωB97M-V (7%) and CCSD(T) (5%) met our marks. The highest step of one atom's removal didn't predict the measured activation energies of eight whole etches of Si and SiO₂, and missed our mark. Three of those, all by halogens or their atoms, had a stage for which no path to a stable product was found, and the other five were off by 0.8 eV on average (about 80%). These checks, and any counts of repeated searches, are from calculations in our DFT code, another code. The quickest 26 of 28 steps that were searched afresh in both codes had the same sort of outcome, though in one a search found only a part of the path. Their r²SCAN+rVV10 barriers and other energies differed by a mean 0.018 eV (under 2%), and by at most 0.05 eV but for two reaction energies (0.13 and 0.28 eV), whose searches probably found different products. The other 2 weren't compared. RPBE has no dispersion term, so can put a state that dispersion binds, as it does a large adsorbed molecule, far too high. The methods' agreement is therefore also counted without it. A value “on a cluster” is a hybrid's on the slab, corrected to the named method on a cluster that is cut from it, and so isn't independent of that hybrid's."], "members": [{"member": "HF", "note": "Its own record lists a doubt. In its adsorbed complex a proton is shared or has passed to a base.", "r²SCAN+rVV10": 0.11, "HSE06-D3(BJ)": 0.53, "rev-vdW-DF2": 0.3, "RPBE": 1.28, "ωB97M-V on a cluster": 0.52}, {"member": "H₂O", "note": "Only a later part of the step has a saddle. In its adsorbed complex a proton is shared or has passed to a base."}, {"member": "NH₃", "note": "Its own record lists a doubt.", "r²SCAN+rVV10": -0.95, "CCSD(T) on a cluster": -0.57, "HSE06-D3(BJ)": -0.72, "rev-vdW-DF2": -0.78, "RPBE": 0.11, "ωB97M-V on a cluster": -0.66}, {"member": "none", "note": "Its own record lists a doubt.", "r²SCAN+rVV10": 0.35, "CCSD(T) on a cluster": 0.71, "HSE06-D3(BJ)": 0.58, "rev-vdW-DF2": 0.34, "RPBE": 0.96, "ωB97M-V on a cluster": 0.56}], "agreement": {"margin": 0.03, "all methods but RPBE and ωB97M-V on a cluster and CCSD(T) on a cluster": {"on_each_member's_sign": {"agree": 3, "disagree": 0}, "on_each_pair's_order": {"agree": 3, "disagree": 0}}, "all methods": {"on_each_member's_sign": {"agree": 2, "disagree": 1}, "on_each_pair's_order": {"agree": 2, "disagree": 1}}, "HSE06-D3(BJ) against r²SCAN+rVV10": {"on_each_member's_sign": {"agree": 3, "disagree": 0}, "on_each_pair's_order": {"agree": 3, "disagree": 0}, "mean_difference": 0.293, "mean_absolute_difference_as_percent_of_the_mean_size": 62.4, "mean_absolute_difference_in_changes_between_members_as_percent_of_their_mean_size": 14.6}, "rev-vdW-DF2 against r²SCAN+rVV10": {"on_each_member's_sign": {"agree": 3, "disagree": 0}, "on_each_pair's_order": {"agree": 3, "disagree": 0}, "mean_difference": 0.117, "mean_absolute_difference_as_percent_of_the_mean_size": 26.2, "mean_absolute_difference_in_changes_between_members_as_percent_of_their_mean_size": 15.4}, "RPBE against r²SCAN+rVV10": {"on_each_member's_sign": {"agree": 2, "disagree": 1}, "on_each_pair's_order": {"agree": 2, "disagree": 1}, "mean_difference": 0.947, "mean_absolute_difference_as_percent_of_the_mean_size": 201.4, "mean_absolute_difference_in_changes_between_members_as_percent_of_their_mean_size": 43.1}, "ωB97M-V on a cluster against r²SCAN+rVV10": {"on_each_member's_sign": {"agree": 3, "disagree": 0}, "on_each_pair's_order": {"agree": 3, "disagree": 0}, "mean_difference": 0.303, "mean_absolute_difference_as_percent_of_the_mean_size": 64.5, "mean_absolute_difference_in_changes_between_members_as_percent_of_their_mean_size": 15.4}, "CCSD(T) on a cluster against r²SCAN+rVV10": {"on_each_member's_sign": {"agree": 2, "disagree": 0}, "on_each_pair's_order": {"agree": 1, "disagree": 0}, "mean_difference": 0.37, "mean_absolute_difference_as_percent_of_the_mean_size": 56.9, "mean_absolute_difference_in_changes_between_members_as_percent_of_their_mean_size": 1.5}}}, {"quantity": "the adsorption energy, in eV", "methods_and_checks": ["Plane-wave PAW DFT on slabs in VASP 6.6.1, with no zero-point terms. A learned potential proposed the structures, r²SCAN+rVV10 converged them, and any other method is a single point on those. Where 17 saddles from the same search were set against experiments, mostly for small molecules on silicon and metals, r²SCAN+rVV10's energy from the gas was off by 0.38 eV on average (70% of their mean size), and too low in 16. Against seven measured activation energies of eliminations from silanes, halodisilanes and germanes in the gas, r²SCAN+rVV10 with zero-point terms was off by 0.18 eV on average (8%), and missed our mark on the changes between like reactions (0.28 eV off, or about 100% of their mean size). On those molecules ωB97M-V (7%) and CCSD(T) (5%) met our marks. The highest step of one atom's removal didn't predict the measured activation energies of eight whole etches of Si and SiO₂, and missed our mark. Three of those, all by halogens or their atoms, had a stage for which no path to a stable product was found, and the other five were off by 0.8 eV on average (about 80%). These checks, and any counts of repeated searches, are from calculations in our DFT code, another code. The quickest 26 of 28 steps that were searched afresh in both codes had the same sort of outcome, though in one a search found only a part of the path. Their r²SCAN+rVV10 barriers and other energies differed by a mean 0.018 eV (under 2%), and by at most 0.05 eV but for two reaction energies (0.13 and 0.28 eV), whose searches probably found different products. The other 2 weren't compared. RPBE has no dispersion term, so can put a state that dispersion binds, as it does a large adsorbed molecule, far too high. The methods' agreement is therefore also counted without it. A value “on a cluster” is a hybrid's on the slab, corrected to the named method on a cluster that is cut from it, and so isn't independent of that hybrid's."], "members": [{"member": "HF", "note": "Its own record lists a doubt. In its adsorbed complex a proton is shared or has passed to a base.", "r²SCAN+rVV10": -1.71, "HSE06-D3(BJ)": -1.47, "rev-vdW-DF2": -1.57, "RPBE": -0.69, "ωB97M-V on a cluster": -1.4}, {"member": "H₂O", "note": "Its own record lists a doubt. Its path starts with one bond already parted, for which no saddle was located. In its adsorbed complex a proton is shared or has passed to a base.", "r²SCAN+rVV10": -1.34, "CCSD(T) on a cluster": -1.04, "HSE06-D3(BJ)": -1.19, "rev-vdW-DF2": -1.27, "RPBE": -0.66, "ωB97M-V on a cluster": -1.12}, {"member": "NH₃", "note": "Its own record lists a doubt.", "r²SCAN+rVV10": -1.36, "CCSD(T) on a cluster": -1.06, "HSE06-D3(BJ)": -1.25, "rev-vdW-DF2": -1.26, "RPBE": -0.61, "ωB97M-V on a cluster": -1.13}, {"member": "none", "note": "Its own record lists a doubt.", "r²SCAN+rVV10": -0.81, "CCSD(T) on a cluster": -0.71, "HSE06-D3(BJ)": -0.71, "rev-vdW-DF2": -0.76, "RPBE": -0.45, "ωB97M-V on a cluster": -0.75}], "agreement": {"margin": 0.03, "all methods but RPBE and ωB97M-V on a cluster and CCSD(T) on a cluster": {"on_each_member's_sign": {"agree": 4, "disagree": 0}, "on_each_pair's_order": {"agree": 5, "disagree": 0, "too_close_to_tell": 1}}, "all methods": {"on_each_member's_sign": {"agree": 4, "disagree": 0}, "on_each_pair's_order": {"agree": 4, "disagree": 1, "too_close_to_tell": 1}}, "HSE06-D3(BJ) against r²SCAN+rVV10": {"on_each_member's_sign": {"agree": 4, "disagree": 0}, "on_each_pair's_order": {"agree": 5, "disagree": 0, "too_close_to_tell": 1}, "mean_difference": 0.15, "mean_absolute_difference_as_percent_of_the_mean_size": 11.5, "mean_absolute_difference_in_changes_between_members_as_percent_of_their_mean_size": 16.9}, "rev-vdW-DF2 against r²SCAN+rVV10": {"on_each_member's_sign": {"agree": 4, "disagree": 0}, "on_each_pair's_order": {"agree": 5, "disagree": 0, "too_close_to_tell": 1}, "mean_difference": 0.09, "mean_absolute_difference_as_percent_of_the_mean_size": 6.9, "mean_absolute_difference_in_changes_between_members_as_percent_of_their_mean_size": 11.0}, "RPBE against r²SCAN+rVV10": {"on_each_member's_sign": {"agree": 4, "disagree": 0}, "on_each_pair's_order": {"agree": 4, "disagree": 0, "too_close_to_tell": 2}, "mean_difference": 0.703, "mean_absolute_difference_as_percent_of_the_mean_size": 53.8, "mean_absolute_difference_in_changes_between_members_as_percent_of_their_mean_size": 75.4}, "ωB97M-V on a cluster against r²SCAN+rVV10": {"on_each_member's_sign": {"agree": 4, "disagree": 0}, "on_each_pair's_order": {"agree": 5, "disagree": 0, "too_close_to_tell": 1}, "mean_difference": 0.205, "mean_absolute_difference_as_percent_of_the_mean_size": 15.7, "mean_absolute_difference_in_changes_between_members_as_percent_of_their_mean_size": 27.9}, "CCSD(T) on a cluster against r²SCAN+rVV10": {"on_each_member's_sign": {"agree": 3, "disagree": 0}, "on_each_pair's_order": {"agree": 2, "disagree": 0, "too_close_to_tell": 1}, "mean_difference": 0.233, "mean_absolute_difference_as_percent_of_the_mean_size": 19.9, "mean_absolute_difference_in_changes_between_members_as_percent_of_their_mean_size": 36.4}}}, {"quantity": "the reaction energy, in eV", "methods_and_checks": ["Plane-wave PAW DFT on slabs in VASP 6.6.1, with no zero-point terms. A learned potential proposed the structures, r²SCAN+rVV10 converged them, and any other method is a single point on those. Where 17 saddles from the same search were set against experiments, mostly for small molecules on silicon and metals, r²SCAN+rVV10's energy from the gas was off by 0.38 eV on average (70% of their mean size), and too low in 16. Against seven measured activation energies of eliminations from silanes, halodisilanes and germanes in the gas, r²SCAN+rVV10 with zero-point terms was off by 0.18 eV on average (8%), and missed our mark on the changes between like reactions (0.28 eV off, or about 100% of their mean size). On those molecules ωB97M-V (7%) and CCSD(T) (5%) met our marks. The highest step of one atom's removal didn't predict the measured activation energies of eight whole etches of Si and SiO₂, and missed our mark. Three of those, all by halogens or their atoms, had a stage for which no path to a stable product was found, and the other five were off by 0.8 eV on average (about 80%). These checks, and any counts of repeated searches, are from calculations in our DFT code, another code. The quickest 26 of 28 steps that were searched afresh in both codes had the same sort of outcome, though in one a search found only a part of the path. Their r²SCAN+rVV10 barriers and other energies differed by a mean 0.018 eV (under 2%), and by at most 0.05 eV but for two reaction energies (0.13 and 0.28 eV), whose searches probably found different products. The other 2 weren't compared. RPBE has no dispersion term, so can put a state that dispersion binds, as it does a large adsorbed molecule, far too high. The methods' agreement is therefore also counted without it. A value “on a cluster” is a hybrid's on the slab, corrected to the named method on a cluster that is cut from it, and so isn't independent of that hybrid's. A relay comes back unchanged, so it can't change this energy. Any differences here only show which forms of the surface and the product each case's search found."], "members": [{"member": "HF", "note": "Its own record lists a doubt. In its adsorbed complex a proton is shared or has passed to a base. It's to the lowest product found. The path's own is +0.11 eV in r²SCAN+rVV10.", "r²SCAN+rVV10": -0.06, "HSE06-D3(BJ)": 0.02, "rev-vdW-DF2": -0.08, "RPBE": -0.45}, {"member": "H₂O", "note": "Its own record lists a doubt. In its adsorbed complex a proton is shared or has passed to a base. It's to the lowest product found. The path's own is +0.11 eV in r²SCAN+rVV10.", "r²SCAN+rVV10": -0.06, "HSE06-D3(BJ)": 0.02, "rev-vdW-DF2": -0.08, "RPBE": -0.45}, {"member": "NH₃", "note": "Its own record lists a doubt. It's to the lowest product found. The path's own is +0.25 eV in r²SCAN+rVV10.", "r²SCAN+rVV10": -0.06, "HSE06-D3(BJ)": 0.01, "rev-vdW-DF2": -0.08, "RPBE": -0.45}, {"member": "none", "note": "Its own record lists a doubt. It's to the lowest product found. The path's own is +0.16 eV in r²SCAN+rVV10.", "r²SCAN+rVV10": -0.06, "HSE06-D3(BJ)": 0.01, "rev-vdW-DF2": -0.08, "RPBE": -0.45}], "agreement": {"margin": 0.03, "all methods but RPBE": {"on_each_member's_sign": {"agree": 0, "disagree": 0, "too_close_to_tell": 4}, "on_each_pair's_order": {"agree": 0, "disagree": 0, "too_close_to_tell": 6}}, "all methods": {"on_each_member's_sign": {"agree": 0, "disagree": 0, "too_close_to_tell": 4}, "on_each_pair's_order": {"agree": 0, "disagree": 0, "too_close_to_tell": 6}}, "HSE06-D3(BJ) against r²SCAN+rVV10": {"on_each_member's_sign": {"agree": 0, "disagree": 0, "too_close_to_tell": 4}, "on_each_pair's_order": {"agree": 0, "disagree": 0, "too_close_to_tell": 6}, "mean_difference": 0.075, "mean_absolute_difference_as_percent_of_the_mean_size": 125.0, "mean_absolute_difference_in_changes_between_members_as_percent_of_their_mean_size": null}, "rev-vdW-DF2 against r²SCAN+rVV10": {"on_each_member's_sign": {"agree": 4, "disagree": 0}, "on_each_pair's_order": {"agree": 0, "disagree": 0, "too_close_to_tell": 6}, "mean_difference": -0.02, "mean_absolute_difference_as_percent_of_the_mean_size": 33.3, "mean_absolute_difference_in_changes_between_members_as_percent_of_their_mean_size": null}, "RPBE against r²SCAN+rVV10": {"on_each_member's_sign": {"agree": 4, "disagree": 0}, "on_each_pair's_order": {"agree": 0, "disagree": 0, "too_close_to_tell": 6}, "mean_difference": -0.39, "mean_absolute_difference_as_percent_of_the_mean_size": 650.0, "mean_absolute_difference_in_changes_between_members_as_percent_of_their_mean_size": null}}}]}